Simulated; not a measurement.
{"formula": "CaFe3O(PO4)3", "space_group": "P2_1/m", "property": "shifts of the vibrations at Γ with pressure", "method": {"name": "harmonic modes at Γ, from force constants by displacements in r²SCAN+U, in cells with 2% less and more volume, with the shape and atoms relaxed, in the same magnetic order", "program": "The DFT code, with our own scripts for the modes and their slopes", "known_error": "We haven't tested a magnet's slopes against measurement, but in 14 insulators without moments, half of 62 measured slopes, all under 10 cm⁻¹ per GPa, were met within 0.4."}, "notes": ["A Grüneisen parameter is −d ln ν/d ln V, and a slope is that times the frequency over the bulk modulus, both at zero pressure and 0 K.", "In our tests, two codes' Grüneisen parameters differed by up to 0.15 for lines above 170 cm⁻¹, and mostly by up to 0.4 for those from 90 to 150, and none under 90 was compared. For a line near 90 cm⁻¹ that pressure softens fast, they were −5.9 and −4.4.", "Polar modes are taken at their transverse frequencies.", "The cell's angles change too, so the axes' changes needn't add up to the volume's.", "The remaining notes are on the crystal's structure and ground state.", "In our tests on oxides, the gap in r²SCAN with a U missed measured ones by 0.5 eV on average, and was about as often too wide as too narrow.", "r²SCAN+U can choose the wrong magnetic order, or give one to a crystal that really has none."], "caution": "The crystal's structure or ground state is in some doubt; see the notes after the results.", "structure": {"cell": {"a": 7.563, "b": 6.343, "c": 10.166, "beta": 99.98}, "sites": [["Ca", "2e", 0.3407, 0.25, 0.8043], ["Fe", "2a", 0, 0, 0], ["Fe", "2e", 0.3504, 0.25, 0.2016], ["Fe", "2e", 0.7862, 0.25, 0.436], ["P", "2e", 0.217, 0.25, 0.4895], ["P", "2e", 0.6824, 0.25, 0.1124], ["P", "2e", 0.7359, 0.25, 0.7613], ["O", "2e", 0.0257, 0.25, 0.4085], ["O", "2e", 0.1236, 0.25, 0.093], ["O", "2e", 0.3502, 0.25, 0.3938], ["O", "2e", 0.4928, 0.25, 0.0306], ["O", "2e", 0.6387, 0.25, 0.2562], ["O", "2e", 0.7874, 0.25, 0.6238], ["O", "2e", 0.9132, 0.25, 0.8669], ["O", "4f", 0.211, 0.549, 0.9055], ["O", "4f", 0.2479, 0.0606, 0.5865], ["O", "4f", 0.3797, 0.5616, 0.213]], "relaxed_in": "r²SCAN+U (U = 2.5 eV on Fe)", "starting_structure": "a measured one from the Crystallography Open Database"}, "values": {"highest_mode_slope_cm-1_per_GPa": 4.2, "highest_mode_gruneisen_parameter": 0.35, "least_gruneisen_parameter_of_modes_from_50_cm-1": -6.5, "modes": [{"frequency_cm-1": 61, "symmetry": "Bg", "allowed_in": "Raman", "gruneisen_parameter": -6.5, "slope_cm-1_per_GPa": -4.0, "kinetic_energy_and_motion": "O 94%; turns PO₄ groups"}, {"frequency_cm-1": 96, "symmetry": "Bu", "allowed_in": "infrared", "gruneisen_parameter": 0.7, "slope_cm-1_per_GPa": 0.7, "kinetic_energy_and_motion": "O 44%, Fe 32%, P 20%; shifts PO₄ groups"}, {"frequency_cm-1": 97, "symmetry": "Au", "allowed_in": "infrared", "gruneisen_parameter": 1.1, "slope_cm-1_per_GPa": 1.1, "kinetic_energy_and_motion": "O 40%, Fe 39%"}, {"frequency_cm-1": 100, "symmetry": "Ag", "allowed_in": "Raman", "gruneisen_parameter": 0.3, "slope_cm-1_per_GPa": 0.3, "kinetic_energy_and_motion": "O 51%, Fe 31%"}, {"frequency_cm-1": 103, "symmetry": "Bg", "allowed_in": "Raman", "gruneisen_parameter": -1.0, "slope_cm-1_per_GPa": -1.0, "kinetic_energy_and_motion": "O 66%, Fe 22%"}, {"frequency_cm-1": 112, "symmetry": "Au", "allowed_in": "infrared", "gruneisen_parameter": -3.0, "slope_cm-1_per_GPa": -3.4, "kinetic_energy_and_motion": "O 89%; turns PO₄ groups"}, {"frequency_cm-1": 121, "symmetry": "Ag", "allowed_in": "Raman", "gruneisen_parameter": 0.3, "slope_cm-1_per_GPa": 0.4, "kinetic_energy_and_motion": "O 63%, Fe 21%"}, {"frequency_cm-1": 122, "symmetry": "Bg", "allowed_in": "Raman", "gruneisen_parameter": 0.4, "slope_cm-1_per_GPa": 0.5, "kinetic_energy_and_motion": "Ca 32%, O 32%, Fe 23%"}, {"frequency_cm-1": 130, "symmetry": "Bu", "allowed_in": "infrared", "gruneisen_parameter": 0.3, "slope_cm-1_per_GPa": 0.4, "kinetic_energy_and_motion": "O 65%, Fe 20%"}, {"frequency_cm-1": 137, "symmetry": "Ag", "allowed_in": "Raman", "gruneisen_parameter": 0.5, "slope_cm-1_per_GPa": 0.8, "kinetic_energy_and_motion": "O 32%, Ca 30%, Fe 23%"}, {"frequency_cm-1": 138, "symmetry": "Bg", "allowed_in": "Raman", "gruneisen_parameter": -0.3, "slope_cm-1_per_GPa": -0.4, "kinetic_energy_and_motion": "O 58%, P 20%, Fe 19%"}, {"frequency_cm-1": 138, "symmetry": "Au", "allowed_in": "infrared", "gruneisen_parameter": 0.2, "slope_cm-1_per_GPa": 0.3, "kinetic_energy_and_motion": "Fe 55%, Ca 21%, O 21%"}, {"frequency_cm-1": 143, "symmetry": "Ag", "allowed_in": "Raman", "gruneisen_parameter": 0.3, "slope_cm-1_per_GPa": 0.4, "kinetic_energy_and_motion": "O 50%, Ca 27%, P 16%"}, {"frequency_cm-1": 150, "symmetry": "Au", "allowed_in": "infrared", "gruneisen_parameter": 0.9, "slope_cm-1_per_GPa": 1.4, "kinetic_energy_and_motion": "Fe 84%"}, {"frequency_cm-1": 153, "symmetry": "Bu", "allowed_in": "infrared", "gruneisen_parameter": -0.1, "slope_cm-1_per_GPa": -0.2, "kinetic_energy_and_motion": "O 58%, Fe 24%, P 15%"}, {"frequency_cm-1": 154, "symmetry": "Au", "allowed_in": "infrared", "gruneisen_parameter": 0.5, "slope_cm-1_per_GPa": 0.7, "kinetic_energy_and_motion": "Fe 44%, O 26%, Ca 18%"}, {"frequency_cm-1": 160, "symmetry": "Bg", "allowed_in": "Raman", "gruneisen_parameter": 1.3, "slope_cm-1_per_GPa": 2.1, "kinetic_energy_and_motion": "O 33%, Ca 30%, Fe 26%"}, {"frequency_cm-1": 161, "symmetry": "Ag", "allowed_in": "Raman", "gruneisen_parameter": -0.1, "slope_cm-1_per_GPa": -0.2, "kinetic_energy_and_motion": "O 46%, Fe 27%, P 19%"}, {"frequency_cm-1": 169, "symmetry": "Bu", "allowed_in": "infrared", "gruneisen_parameter": 1.1, "slope_cm-1_per_GPa": 1.8, "kinetic_energy_and_motion": "Ca 50%, Fe 28%"}, {"frequency_cm-1": 177, "symmetry": "Au", "allowed_in": "infrared", "gruneisen_parameter": 0.6, "slope_cm-1_per_GPa": 1.1, "kinetic_energy_and_motion": "Fe 55%, O 30%"}, {"frequency_cm-1": 177, "symmetry": "Ag", "allowed_in": "Raman", "gruneisen_parameter": 0.98, "slope_cm-1_per_GPa": 1.8, "kinetic_energy_and_motion": "O 59%, P 16%, Fe 16%"}, {"frequency_cm-1": 178, "symmetry": "Bu", "allowed_in": "infrared", "gruneisen_parameter": 0.97, "slope_cm-1_per_GPa": 1.7, "kinetic_energy_and_motion": "O 42%, Fe 28%, Ca 23%"}, {"frequency_cm-1": 193, "symmetry": "Ag", "allowed_in": "Raman", "gruneisen_parameter": 0.03, "slope_cm-1_per_GPa": 0.1, "kinetic_energy_and_motion": "O 59%, Ca 25%"}, {"frequency_cm-1": 196, "symmetry": "Bg", "allowed_in": "Raman", "gruneisen_parameter": -0.25, "slope_cm-1_per_GPa": -0.5, "kinetic_energy_and_motion": "O 86%; turns PO₄ groups"}, {"frequency_cm-1": 201, "symmetry": "Bu", "allowed_in": "infrared", "gruneisen_parameter": 0.53, "slope_cm-1_per_GPa": 1.1, "kinetic_energy_and_motion": "O 59%, Ca 17%, Fe 17%"}, {"frequency_cm-1": 203, "symmetry": "Au", "allowed_in": "infrared", "gruneisen_parameter": 0.31, "slope_cm-1_per_GPa": 0.6, "kinetic_energy_and_motion": "O 80%, Fe 17%; turns PO₄ groups"}, {"frequency_cm-1": 204, "symmetry": "Bu", "allowed_in": "infrared", "gruneisen_parameter": 1.13, "slope_cm-1_per_GPa": 2.3, "kinetic_energy_and_motion": "O 44%, Ca 28%, Fe 16%"}, {"frequency_cm-1": 214, "symmetry": "Ag", "allowed_in": "Raman", "gruneisen_parameter": 0.26, "slope_cm-1_per_GPa": 0.6, "kinetic_energy_and_motion": "O 54%, Ca 34%"}, {"frequency_cm-1": 218, "symmetry": "Au", "allowed_in": "infrared", "gruneisen_parameter": 0.61, "slope_cm-1_per_GPa": 1.3, "kinetic_energy_and_motion": "O 82%; turns PO₄ groups"}, {"frequency_cm-1": 221, "symmetry": "Bg", "allowed_in": "Raman", "gruneisen_parameter": 0.4, "slope_cm-1_per_GPa": 0.9, "kinetic_energy_and_motion": "O 82%; turns PO₄ groups"}, {"frequency_cm-1": 223, "symmetry": "Bu", "allowed_in": "infrared", "gruneisen_parameter": 0.43, "slope_cm-1_per_GPa": 1.0, "kinetic_energy_and_motion": "O 55%, Fe 22%"}, {"frequency_cm-1": 226, "symmetry": "Ag", "allowed_in": "Raman", "gruneisen_parameter": 2.24, "slope_cm-1_per_GPa": 5.1, "kinetic_energy_and_motion": "Ca 45%, O 32%"}, {"frequency_cm-1": 229, "symmetry": "Bu", "allowed_in": "infrared", "gruneisen_parameter": 1.46, "slope_cm-1_per_GPa": 3.4, "kinetic_energy_and_motion": "O 33%, Ca 31%, Fe 28%"}, {"frequency_cm-1": 233, "symmetry": "Au", "allowed_in": "infrared", "gruneisen_parameter": 1.22, "slope_cm-1_per_GPa": 2.9, "kinetic_energy_and_motion": "O 71%, Fe 25%; turns PO₄ groups"}, {"frequency_cm-1": 236, "symmetry": "Bg", "allowed_in": "Raman", "gruneisen_parameter": -0.06, "slope_cm-1_per_GPa": -0.1, "kinetic_energy_and_motion": "O 77%, Fe 19%"}, {"frequency_cm-1": 238, "symmetry": "Au", "allowed_in": "infrared", "gruneisen_parameter": 0.23, "slope_cm-1_per_GPa": 0.5, "kinetic_energy_and_motion": "O 79%, Fe 18%; turns PO₄ groups"}, {"frequency_cm-1": 238, "symmetry": "Ag", "allowed_in": "Raman", "gruneisen_parameter": 0.89, "slope_cm-1_per_GPa": 2.1, "kinetic_energy_and_motion": "Fe 45%, O 34%"}, {"frequency_cm-1": 250, "symmetry": "Au", "allowed_in": "infrared", "gruneisen_parameter": 1.64, "slope_cm-1_per_GPa": 4.1, "kinetic_energy_and_motion": "O 53%, Fe 21%, Ca 19%"}, {"frequency_cm-1": 257, "symmetry": "Bg", "allowed_in": "Raman", "gruneisen_parameter": 1.42, "slope_cm-1_per_GPa": 3.7, "kinetic_energy_and_motion": "O 75%"}, {"frequency_cm-1": 264, "symmetry": "Ag", "allowed_in": "Raman", "gruneisen_parameter": 0.44, "slope_cm-1_per_GPa": 1.2, "kinetic_energy_and_motion": "O 57%, Fe 28%"}, {"frequency_cm-1": 265, "symmetry": "Bu", "allowed_in": "infrared", "gruneisen_parameter": 0.88, "slope_cm-1_per_GPa": 2.4, "kinetic_energy_and_motion": "Fe 74%, O 18%"}, {"frequency_cm-1": 287, "symmetry": "Ag", "allowed_in": "Raman", "gruneisen_parameter": 0.95, "slope_cm-1_per_GPa": 2.8, "kinetic_energy_and_motion": "O 62%, Fe 25%"}, {"frequency_cm-1": 291, "symmetry": "Bu", "allowed_in": "infrared", "gruneisen_parameter": 1.09, "slope_cm-1_per_GPa": 3.2, "kinetic_energy_and_motion": "O 56%, Fe 32%"}, {"frequency_cm-1": 294, "symmetry": "Bu", "allowed_in": "infrared", "gruneisen_parameter": 0.3, "slope_cm-1_per_GPa": 0.9, "kinetic_energy_and_motion": "O 47%, Fe 38%"}, {"frequency_cm-1": 300, "symmetry": "Ag", "allowed_in": "Raman", "gruneisen_parameter": 2.43, "slope_cm-1_per_GPa": 7.3, "kinetic_energy_and_motion": "O 64%, P 18%, Fe 17%; shifts PO₄ groups"}, {"frequency_cm-1": 307, "symmetry": "Bg", "allowed_in": "Raman", "gruneisen_parameter": 1.62, "slope_cm-1_per_GPa": 5.0, "kinetic_energy_and_motion": "O 85%; turns PO₄ groups"}, {"frequency_cm-1": 312, "symmetry": "Au", "allowed_in": "infrared", "gruneisen_parameter": 1.95, "slope_cm-1_per_GPa": 6.1, "kinetic_energy_and_motion": "O 82%; turns PO₄ groups"}, {"frequency_cm-1": 313, "symmetry": "Bu", "allowed_in": "infrared", "gruneisen_parameter": 1.49, "slope_cm-1_per_GPa": 4.7, "kinetic_energy_and_motion": "Fe 53%, O 43%; stretches Fe–O"}, {"frequency_cm-1": 317, "symmetry": "Ag", "allowed_in": "Raman", "gruneisen_parameter": 0.78, "slope_cm-1_per_GPa": 2.5, "kinetic_energy_and_motion": "O 63%, Fe 29%"}, {"frequency_cm-1": 317, "symmetry": "Bu", "allowed_in": "infrared", "gruneisen_parameter": 1.17, "slope_cm-1_per_GPa": 3.7, "kinetic_energy_and_motion": "O 71%, Fe 16%"}, {"frequency_cm-1": 325, "symmetry": "Bu", "allowed_in": "infrared", "gruneisen_parameter": 0.88, "slope_cm-1_per_GPa": 2.9, "kinetic_energy_and_motion": "O 53%, Fe 41%"}, {"frequency_cm-1": 332, "symmetry": "Au", "allowed_in": "infrared", "gruneisen_parameter": 0.51, "slope_cm-1_per_GPa": 1.7, "kinetic_energy_and_motion": "O 90%; bends PO₄ groups"}, {"frequency_cm-1": 333, "symmetry": "Ag", "allowed_in": "Raman", "gruneisen_parameter": 1.12, "slope_cm-1_per_GPa": 3.8, "kinetic_energy_and_motion": "O 54%, Fe 41%"}, {"frequency_cm-1": 342, "symmetry": "Bg", "allowed_in": "Raman", "gruneisen_parameter": 1.37, "slope_cm-1_per_GPa": 4.7, "kinetic_energy_and_motion": "O 80%, Fe 19%; stretches Fe–O"}, {"frequency_cm-1": 343, "symmetry": "Bu", "allowed_in": "infrared", "gruneisen_parameter": 2.13, "slope_cm-1_per_GPa": 7.4, "kinetic_energy_and_motion": "O 52%, Fe 38%; stretches Fe–O"}, {"frequency_cm-1": 347, "symmetry": "Ag", "allowed_in": "Raman", "gruneisen_parameter": 1.88, "slope_cm-1_per_GPa": 6.6, "kinetic_energy_and_motion": "O 62%, Fe 30%; stretches Fe–O"}, {"frequency_cm-1": 357, "symmetry": "Au", "allowed_in": "infrared", "gruneisen_parameter": 1.22, "slope_cm-1_per_GPa": 4.4, "kinetic_energy_and_motion": "O 83%, Fe 15%; stretches Fe–O"}, {"frequency_cm-1": 361, "symmetry": "Au", "allowed_in": "infrared", "gruneisen_parameter": 1.03, "slope_cm-1_per_GPa": 3.7, "kinetic_energy_and_motion": "O 81%; stretches Fe–O"}, {"frequency_cm-1": 376, "symmetry": "Bu", "allowed_in": "infrared", "gruneisen_parameter": 1.45, "slope_cm-1_per_GPa": 5.5, "kinetic_energy_and_motion": "Fe 75%, O 23%; stretches Fe–O"}, {"frequency_cm-1": 378, "symmetry": "Bg", "allowed_in": "Raman", "gruneisen_parameter": 1.02, "slope_cm-1_per_GPa": 3.9, "kinetic_energy_and_motion": "O 73%, Fe 24%; stretches Fe–O"}, {"frequency_cm-1": 378, "symmetry": "Au", "allowed_in": "infrared", "gruneisen_parameter": 0.87, "slope_cm-1_per_GPa": 3.3, "kinetic_energy_and_motion": "O 87%; stretches Fe–O"}, {"frequency_cm-1": 379, "symmetry": "Bg", "allowed_in": "Raman", "gruneisen_parameter": 0.81, "slope_cm-1_per_GPa": 3.1, "kinetic_energy_and_motion": "O 87%; bends PO₄ groups"}, {"frequency_cm-1": 393, "symmetry": "Au", "allowed_in": "infrared", "gruneisen_parameter": 0.87, "slope_cm-1_per_GPa": 3.4, "kinetic_energy_and_motion": "O 82%; stretches Fe–O"}, {"frequency_cm-1": 394, "symmetry": "Bg", "allowed_in": "Raman", "gruneisen_parameter": 0.68, "slope_cm-1_per_GPa": 2.7, "kinetic_energy_and_motion": "O 90%; bends PO₄ groups"}, {"frequency_cm-1": 407, "symmetry": "Bg", "allowed_in": "Raman", "gruneisen_parameter": 0.41, "slope_cm-1_per_GPa": 1.7, "kinetic_energy_and_motion": "O 97%; bends PO₄ groups"}, {"frequency_cm-1": 412, "symmetry": "Au", "allowed_in": "infrared", "gruneisen_parameter": 0.58, "slope_cm-1_per_GPa": 2.4, "kinetic_energy_and_motion": "O 89%; bends PO₄ groups"}, {"frequency_cm-1": 441, "symmetry": "Ag", "allowed_in": "Raman", "gruneisen_parameter": 0.54, "slope_cm-1_per_GPa": 2.4, "kinetic_energy_and_motion": "O 94%; bends PO₄ groups"}, {"frequency_cm-1": 447, "symmetry": "Bu", "allowed_in": "infrared", "gruneisen_parameter": 0.56, "slope_cm-1_per_GPa": 2.5, "kinetic_energy_and_motion": "O 90%; bends PO₄ groups"}, {"frequency_cm-1": 460, "symmetry": "Bg", "allowed_in": "Raman", "gruneisen_parameter": 0.57, "slope_cm-1_per_GPa": 2.7, "kinetic_energy_and_motion": "O 87%; stretches Fe–O"}, {"frequency_cm-1": 465, "symmetry": "Bu", "allowed_in": "infrared", "gruneisen_parameter": 0.99, "slope_cm-1_per_GPa": 4.6, "kinetic_energy_and_motion": "O 91%; bends PO₄ groups"}, {"frequency_cm-1": 486, "symmetry": "Ag", "allowed_in": "Raman", "gruneisen_parameter": 1.14, "slope_cm-1_per_GPa": 5.6, "kinetic_energy_and_motion": "O 95%; bends PO₄ groups"}, {"frequency_cm-1": 505, "symmetry": "Ag", "allowed_in": "Raman", "gruneisen_parameter": 0.47, "slope_cm-1_per_GPa": 2.4, "kinetic_energy_and_motion": "O 91%; bends PO₄ groups"}, {"frequency_cm-1": 505, "symmetry": "Bu", "allowed_in": "infrared", "gruneisen_parameter": 0.52, "slope_cm-1_per_GPa": 2.7, "kinetic_energy_and_motion": "O 86%; bends PO₄ groups"}, {"frequency_cm-1": 525, "symmetry": "Au", "allowed_in": "infrared", "gruneisen_parameter": 0.29, "slope_cm-1_per_GPa": 1.5, "kinetic_energy_and_motion": "O 62%, P 33%; bends PO₄ groups"}, {"frequency_cm-1": 535, "symmetry": "Ag", "allowed_in": "Raman", "gruneisen_parameter": 0.35, "slope_cm-1_per_GPa": 1.9, "kinetic_energy_and_motion": "O 67%, P 29%; bends PO₄ groups"}, {"frequency_cm-1": 537, "symmetry": "Bg", "allowed_in": "Raman", "gruneisen_parameter": 0.28, "slope_cm-1_per_GPa": 1.5, "kinetic_energy_and_motion": "O 67%, P 28%; bends PO₄ groups"}, {"frequency_cm-1": 542, "symmetry": "Bu", "allowed_in": "infrared", "gruneisen_parameter": 0.64, "slope_cm-1_per_GPa": 3.5, "kinetic_energy_and_motion": "O 75%, P 20%; bends PO₄ groups"}, {"frequency_cm-1": 556, "symmetry": "Bu", "allowed_in": "infrared", "gruneisen_parameter": 0.24, "slope_cm-1_per_GPa": 1.3, "kinetic_energy_and_motion": "O 66%, P 30%; bends PO₄ groups"}, {"frequency_cm-1": 561, "symmetry": "Ag", "allowed_in": "Raman", "gruneisen_parameter": 0.49, "slope_cm-1_per_GPa": 2.8, "kinetic_energy_and_motion": "O 80%, P 18%; bends PO₄ groups"}, {"frequency_cm-1": 566, "symmetry": "Au", "allowed_in": "infrared", "gruneisen_parameter": 0.19, "slope_cm-1_per_GPa": 1.1, "kinetic_energy_and_motion": "O 73%, P 24%; bends PO₄ groups"}, {"frequency_cm-1": 573, "symmetry": "Bg", "allowed_in": "Raman", "gruneisen_parameter": 0.29, "slope_cm-1_per_GPa": 1.7, "kinetic_energy_and_motion": "O 77%, P 19%; bends PO₄ groups"}, {"frequency_cm-1": 578, "symmetry": "Bu", "allowed_in": "infrared", "gruneisen_parameter": 0.21, "slope_cm-1_per_GPa": 1.2, "kinetic_energy_and_motion": "O 64%, P 30%; bends PO₄ groups"}, {"frequency_cm-1": 592, "symmetry": "Bg", "allowed_in": "Raman", "gruneisen_parameter": 0.62, "slope_cm-1_per_GPa": 3.7, "kinetic_energy_and_motion": "O 74%, P 25%; bends PO₄ groups"}, {"frequency_cm-1": 592, "symmetry": "Ag", "allowed_in": "Raman", "gruneisen_parameter": 0.23, "slope_cm-1_per_GPa": 1.4, "kinetic_energy_and_motion": "O 67%, P 27%; bends PO₄ groups"}, {"frequency_cm-1": 593, "symmetry": "Au", "allowed_in": "infrared", "gruneisen_parameter": 0.82, "slope_cm-1_per_GPa": 4.9, "kinetic_energy_and_motion": "O 71%, P 24%; bends PO₄ groups"}, {"frequency_cm-1": 602, "symmetry": "Bu", "allowed_in": "infrared", "gruneisen_parameter": 1.15, "slope_cm-1_per_GPa": 7.0, "kinetic_energy_and_motion": "O 81%; stretches Fe–O"}, {"frequency_cm-1": 611, "symmetry": "Ag", "allowed_in": "Raman", "gruneisen_parameter": 0.99, "slope_cm-1_per_GPa": 6.1, "kinetic_energy_and_motion": "O 76%, P 20%; bends PO₄ groups"}, {"frequency_cm-1": 637, "symmetry": "Ag", "allowed_in": "Raman", "gruneisen_parameter": 0.55, "slope_cm-1_per_GPa": 3.5, "kinetic_energy_and_motion": "O 70%, P 25%; bends PO₄ groups"}, {"frequency_cm-1": 649, "symmetry": "Bu", "allowed_in": "infrared", "gruneisen_parameter": 0.54, "slope_cm-1_per_GPa": 3.5, "kinetic_energy_and_motion": "O 72%, P 25%; bends PO₄ groups"}, {"frequency_cm-1": 652, "symmetry": "Bu", "allowed_in": "infrared", "gruneisen_parameter": 0.53, "slope_cm-1_per_GPa": 3.5, "kinetic_energy_and_motion": "O 73%, P 23%; bends PO₄ groups"}, {"frequency_cm-1": 657, "symmetry": "Ag", "allowed_in": "Raman", "gruneisen_parameter": 0.7, "slope_cm-1_per_GPa": 4.6, "kinetic_energy_and_motion": "O 76%, P 17%; bends PO₄ groups"}, {"frequency_cm-1": 663, "symmetry": "Ag", "allowed_in": "Raman", "gruneisen_parameter": 0.62, "slope_cm-1_per_GPa": 4.2, "kinetic_energy_and_motion": "O 76%, P 22%; bends PO₄ groups"}, {"frequency_cm-1": 679, "symmetry": "Bu", "allowed_in": "infrared", "gruneisen_parameter": 0.82, "slope_cm-1_per_GPa": 5.6, "kinetic_energy_and_motion": "O 77%, P 17%; bends PO₄ groups"}, {"frequency_cm-1": 938, "symmetry": "Bu", "allowed_in": "infrared", "gruneisen_parameter": 0.53, "slope_cm-1_per_GPa": 5.0, "kinetic_energy_and_motion": "O 72%, P 28%; stretches P–O"}, {"frequency_cm-1": 950, "symmetry": "Ag", "allowed_in": "Raman", "gruneisen_parameter": 0.52, "slope_cm-1_per_GPa": 5.0, "kinetic_energy_and_motion": "O 73%, P 26%; stretches P–O"}, {"frequency_cm-1": 974, "symmetry": "Bu", "allowed_in": "infrared", "gruneisen_parameter": 0.61, "slope_cm-1_per_GPa": 6.0, "kinetic_energy_and_motion": "O 80%, P 19%; stretches P–O"}, {"frequency_cm-1": 978, "symmetry": "Bu", "allowed_in": "infrared", "gruneisen_parameter": 0.58, "slope_cm-1_per_GPa": 5.8, "kinetic_energy_and_motion": "O 84%, P 15%; stretches P–O"}, {"frequency_cm-1": 980, "symmetry": "Ag", "allowed_in": "Raman", "gruneisen_parameter": 0.61, "slope_cm-1_per_GPa": 6.0, "kinetic_energy_and_motion": "O 94%; stretches P–O"}, {"frequency_cm-1": 981, "symmetry": "Au", "allowed_in": "infrared", "gruneisen_parameter": 0.37, "slope_cm-1_per_GPa": 3.6, "kinetic_energy_and_motion": "O 61%, P 39%; stretches P–O antisymmetrically"}, {"frequency_cm-1": 984, "symmetry": "Bg", "allowed_in": "Raman", "gruneisen_parameter": 0.36, "slope_cm-1_per_GPa": 3.6, "kinetic_energy_and_motion": "O 61%, P 39%; stretches P–O antisymmetrically"}, {"frequency_cm-1": 997, "symmetry": "Ag", "allowed_in": "Raman", "gruneisen_parameter": 0.54, "slope_cm-1_per_GPa": 5.5, "kinetic_energy_and_motion": "O 80%, P 20%; stretches P–O"}, {"frequency_cm-1": 1008, "symmetry": "Bu", "allowed_in": "infrared", "gruneisen_parameter": 0.23, "slope_cm-1_per_GPa": 2.4, "kinetic_energy_and_motion": "O 90%; stretches P–O"}, {"frequency_cm-1": 1018, "symmetry": "Ag", "allowed_in": "Raman", "gruneisen_parameter": 0.53, "slope_cm-1_per_GPa": 5.5, "kinetic_energy_and_motion": "O 71%, P 29%; stretches P–O antisymmetrically"}, {"frequency_cm-1": 1025, "symmetry": "Ag", "allowed_in": "Raman", "gruneisen_parameter": 0.17, "slope_cm-1_per_GPa": 1.8, "kinetic_energy_and_motion": "O 86%; stretches P–O"}, {"frequency_cm-1": 1026, "symmetry": "Au", "allowed_in": "infrared", "gruneisen_parameter": 0.66, "slope_cm-1_per_GPa": 6.8, "kinetic_energy_and_motion": "O 58%, P 42%; stretches P–O antisymmetrically"}, {"frequency_cm-1": 1038, "symmetry": "Bg", "allowed_in": "Raman", "gruneisen_parameter": 0.61, "slope_cm-1_per_GPa": 6.4, "kinetic_energy_and_motion": "O 60%, P 40%; stretches P–O antisymmetrically"}, {"frequency_cm-1": 1041, "symmetry": "Bu", "allowed_in": "infrared", "gruneisen_parameter": 0.49, "slope_cm-1_per_GPa": 5.1, "kinetic_energy_and_motion": "O 86%; stretches P–O"}, {"frequency_cm-1": 1043, "symmetry": "Au", "allowed_in": "infrared", "gruneisen_parameter": 0.55, "slope_cm-1_per_GPa": 5.8, "kinetic_energy_and_motion": "O 60%, P 40%; stretches P–O antisymmetrically"}, {"frequency_cm-1": 1050, "symmetry": "Ag", "allowed_in": "Raman", "gruneisen_parameter": 0.64, "slope_cm-1_per_GPa": 6.8, "kinetic_energy_and_motion": "O 75%, P 25%; stretches P–O"}, {"frequency_cm-1": 1053, "symmetry": "Bg", "allowed_in": "Raman", "gruneisen_parameter": 0.61, "slope_cm-1_per_GPa": 6.5, "kinetic_energy_and_motion": "O 58%, P 41%; stretches P–O antisymmetrically"}, {"frequency_cm-1": 1073, "symmetry": "Bu", "allowed_in": "infrared", "gruneisen_parameter": 0.5, "slope_cm-1_per_GPa": 5.4, "kinetic_energy_and_motion": "O 64%, P 35%; stretches P–O antisymmetrically"}, {"frequency_cm-1": 1084, "symmetry": "Ag", "allowed_in": "Raman", "gruneisen_parameter": 0.35, "slope_cm-1_per_GPa": 3.9, "kinetic_energy_and_motion": "O 62%, P 38%; stretches P–O antisymmetrically"}, {"frequency_cm-1": 1086, "symmetry": "Bu", "allowed_in": "infrared", "gruneisen_parameter": 0.37, "slope_cm-1_per_GPa": 4.1, "kinetic_energy_and_motion": "O 63%, P 37%; stretches P–O antisymmetrically"}, {"frequency_cm-1": 1098, "symmetry": "Bu", "allowed_in": "infrared", "gruneisen_parameter": 0.58, "slope_cm-1_per_GPa": 6.4, "kinetic_energy_and_motion": "O 62%, P 38%; stretches P–O antisymmetrically"}, {"frequency_cm-1": 1103, "symmetry": "Ag", "allowed_in": "Raman", "gruneisen_parameter": 0.57, "slope_cm-1_per_GPa": 6.3, "kinetic_energy_and_motion": "O 62%, P 38%; stretches P–O antisymmetrically"}, {"frequency_cm-1": 1169, "symmetry": "Ag", "allowed_in": "Raman", "gruneisen_parameter": 0.31, "slope_cm-1_per_GPa": 3.6, "kinetic_energy_and_motion": "O 63%, P 37%; stretches P–O antisymmetrically"}, {"frequency_cm-1": 1187, "symmetry": "Bu", "allowed_in": "infrared", "gruneisen_parameter": 0.35, "slope_cm-1_per_GPa": 4.2, "kinetic_energy_and_motion": "O 64%, P 36%; stretches P–O antisymmetrically"}], "bulk_modulus_GPa": 99, "percent_change_of_axes_for_1_percent_of_volume": {"a": 0.54, "b": 0.18, "c": 0.27}}, "ground_state": {"method": "r²SCAN+U", "program": "dft", "energy_above_hull_meV_per_atom": 0, "magnetic_order": "ferrimagnetic", "kind_of_order_is_decided_in_this_method": false}, "notes_on_the_results": {"notes": ["A separate calculation of its harmonic spectrum, by frozen waves, found no imaginary mode at its own wavevectors.", "The remaining notes are on the crystal's structure and ground state.", "The magnetic order is undecided, since the lowest states are too close to rank with confidence."]}, "run_times": {"this_property": ["r²SCAN+U relaxation in a fixed cell, 7 runs (40 atoms, 80 k-points, spin-polarised): from 54 s (2 steps) to 4.1 min (6 steps) on 16 vCPUs, summing to 14 min.", "r²SCAN+U finite-difference Γ-point phonons with their ground state, 3 runs (40 atoms, 36 k-points, spin-polarised): 35 to 52 min each on 16 vCPUs (Intel Xeon), summing to 2.1 h.", "Together these used 38 vCPU-hours."]}}